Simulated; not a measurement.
{"formula": "NiPdAs", "space_group": "P-62m", "property": "Bader charges", "method": {"name": "r²SCAN, with Bader's analysis of the density", "program": "our DFT code", "known_error": "In our tests on over 100 crystals, our DFT code's and VASP's mean charges of an element differed by 0.01 e in the median, and by about 0.3 e at most, in perchlorates, where our DFT code's match a calculation with all the electrons."}, "notes": ["Sites are numbered by element in the order of the structure's list, and are given only where an element's atoms differ by 0.05 e or more.", "A Bader charge is not an oxidation state: in a salt it's usually smaller, and in an alloy it also counts how the atoms share the space.", "Our own script averages the atoms' charges, and gives any maximum of the density on a bond between two like atoms of a non-metal or metalloid to those atoms.", "Electrons between the atoms, as in an electride, count as an atom's unless the density has a maximum there.", "The remaining notes are on the crystal's structure and ground state.", "A real form can lie above another if it is made at high pressure or temperature. DFT can also misrank two forms, as r²SCAN puts rutile above anatase, and hcp Co above bcc."], "caution": "The crystal's structure or ground state is in some doubt; see the notes after the results.", "values": {"mean_charges_e": {"Ni": 0.17, "Pd": -0.03, "As": -0.14}, "charges_of_unlike_sites_e": {"As1": -0.19, "As2": -0.11}, "mean_basin_volumes_Å3": {"Ni": 11.0, "Pd": 15.5, "As": 14.9}}, "structure": {"cell": {"a": 6.176, "c": 3.753}, "sites": [["Ni", "3f", 0.2492, 0, 0], ["Pd", "3g", 0.5884, 0, 0.5], ["As", "1b", 0, 0, 0.5], ["As", "2c", "1/3", "2/3", 0]], "relaxed_in": "r²SCAN", "starting_structure": "a calculated one from the Materials Project"}, "ground_state": {"method": "r²SCAN", "program": "our DFT code", "energy_above_hull_meV_per_atom": 27, "magnetic_order": "none"}, "notes_on_the_results": {"notes": ["The remaining notes are on the crystal's structure and ground state.", "The crystal lies 27 meV per atom above another structure of this formula, one built by analogy with a form of NiPdTe, in space group Pnma."]}, "run_times": {"this_property": ["Our DFT code, r²SCAN single point with Bader charges (9 atoms, 832 k-points): 36 s on 4 vCPUs (AMD EPYC)."]}}